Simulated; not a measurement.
{"formula": "GdYO3", "space_group": "Pnma", "property": "relaxed structure and formation energy", "method": {"name": "r²SCAN", "program": "dft", "known_error": "On oxides and halides in our tests, it missed measured formation enthalpies by 0.07 eV per atom and volumes by 1% on average. Its competing phases and elements may have used any of our builds. Put on one zero, their energies agreed within 0.13 meV per atom in nine of ten, but about one magnetic run in fifty ended in another state."}, "notes": ["The hull is built from a list of measured and predicted phases of these elements, in the same method. Most of those were relaxed by a learned potential and then loosely by DFT, which in a few left the potential's cell as it was.", "In our tests the cohesive energies of 22 transition metals missed by 0.4 eV per atom on average, and a compound carries its elements' errors in proportion.", "A label such as O1 counts that element's sites, in the structure's order.", "The formation energy is relative to ferromagnetic hcp Gd, hcp Y (ferromagnetic in r²SCAN, unlike the real metal; the moments lower that metal by about 40 meV per Y atom) and O₂ molecules.", "The gap in r²SCAN is typically 20 to 30% too narrow, by our tests.", "r²SCAN can choose the wrong magnetic order, or give one to a crystal that really has none."], "values": {"formation_energy_eV_per_atom": -3.665, "energy_above_hull_meV_per_atom": 132, "cohesive_energy_eV_per_atom": 7.0, "band_gap_eV": 4.71, "gap_is_direct": true, "least_direct_gap_eV": 4.71, "density_g_per_cm3": 6.69, "volume_Å3_per_atom": 14.59, "magnetic_order": "antiferromagnetic", "kind_of_order_is_decided_in_this_method": true, "net_moment_μB_per_formula_unit": 0.0, "dimensions_of_bonding": 3, "is_polar": false, "nearest_neighbours_Å": {"Y–O": 2.21, "Gd–O": 2.24}, "neighbours": {"Y": "6 O (4 at 2.21 to 2.36 and 2 at 2.65 Å) [distorted YO₆ trigonal prism; 2 more O at 3.27 Å]", "Gd": "6 O (2 at 2.24, 2 at 2.26 and 2 at 2.41 Å) [GdO₆ octahedron, angles 83 to 97°]", "O1": "2 Y at 2.24 and 2.36 Å and 2 Gd at 2.41 Å", "O2": "2 Y at 2.21 and 2.65 Å and 2 Gd at 2.24 and 2.26 Å"}, "shortest_distances_of_other_pairs_Å": {"Y–Gd": 3.43, "Y–Y": 3.93}, "lowest_mixture_of_other_formulas": [{"formula": "Gd2O3", "space_group": "Ia-3", "share_of_atoms": 0.5, "formation_energy_eV_per_atom": -3.722, "structure_is_from": "the Materials Project"}, {"formula": "Y2O3", "space_group": "Ia-3", "share_of_atoms": 0.5, "formation_energy_eV_per_atom": -3.871, "structure_is_from": "the Materials Project"}], "energy_above_that_mixture_meV_per_atom": 132}, "structure": {"cell": {"a": 5.936, "b": 8.649, "c": 5.686}, "sites": [["Y", "4c", 0.0511, 0.25, 0.4764], ["Gd", "4a", 0, 0, 0], ["O", "4c", 0.4067, 0.25, 0.6604], ["O", "8d", 0.1904, 0.588, 0.6875]], "relaxed_in": "r²SCAN", "before_relaxation": {"source": "a guess, made by putting other elements into a known structure and scaling its cell", "space_group": "Pnma", "cell": {"a": 5.988, "b": 8.345, "c": 5.802}, "sites": [["Y", "4c", 0.0488, 0.25, 0.486], ["Gd", "4a", 0, 0, 0], ["O", "4c", 0.4518, 0.25, 0.6167], ["O", "8d", 0.1971, 0.5618, 0.6955]]}}, "notes_on_the_results": {"notes": ["DFT reaches this structure both by itself and after a learned potential has taken the relaxation's first steps. No distortion of lower symmetry was looked for, except any that an order of spins or orbitals brings, so the crystal may be unstable against one.", "Through its 6 O, Y shares edges with 2 Y and 4 Gd, and corners with 2 Y (Y–O–Y 139°) and 4 Gd. Through its 6 O, Gd shares edges with 4 Y, and corners with 4 Y and 6 Gd (Gd–O–Gd 127 to 132°).", "Another structure of this formula, one built by analogy with a form of GdErO₃, in space group C2, lies 128 meV per atom below the crystal. That structure has a formation energy of −3.793 eV per atom and 15.3 Å³ per atom, and is listed with 40 atoms in its primitive cell. On its own mesh of k-points, that structure's gap is 4.2 eV in r²SCAN (a full calculation may find another magnetic order, and a gap that differs by about 1 eV).", "The band gap is direct, at Γ."]}, "run_times": {"relaxation_and_ground_state": ["The learned potential PET-OMat, first guess at the structure, which DFT may not use (20 atoms): 10 s on 4 vCPUs (Intel Xeon).", "r²SCAN single point, 7 runs (20 atoms, spin-polarised): from 15 s (36 k-points, light settings) to 20 s (36 k-points) on 4 vCPUs (AMD EPYC), summing to 1.9 min.", "r²SCAN single point, 16 runs (spin-polarised): from 8 s (20 atoms, 36 k-points, light settings) to 24 s (20 atoms, 150 k-points) on 16 vCPUs (AMD EPYC), summing to 4.5 min.", "r²SCAN relaxation, 2 runs (20 atoms, spin-polarised, 7 steps): 16 s (36 k-points) and 18 s (24 k-points) on 16 vCPUs (AMD EPYC).", "r²SCAN single point with band energies, 2 runs (20 atoms, 150 k-points, spin-polarised): 19 s (bands at 15 k-points) and 30 s (bands at 96 k-points) on 16 vCPUs (AMD EPYC).", "Together these used 1.7 vCPU-hours."]}}